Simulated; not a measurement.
{"material": "amorphous Ta₈₁Hf₁₁Ga₈ oxide", "family": "optical oxide films and glasses", "design": {"base": "Ta", "second": "Ga", "second_percent": 8, "third": "Hf", "third_percent": 11, "fourth": null, "fourth_percent": 0}, "nominal_atomic_percent": {"Ga": 2.38, "Hf": 3.27, "O": 70.28, "Ta": 24.07}, "method": "One cell of this glass, which learned potentials quenched from the melt and DFT then relaxed. One cell's values scatter about the glass's. Springs kept the hot anions from pairing. So fast a quench leaves more disorder than a real glass has, and the composition may really crystallise or unmix. VASP then calculated the cells in r²SCAN+rVV10 at one k-point, without spin. A cell counts as relaxed if no force is over 0.15 eV/Å. A learned potential proposes how the ions follow a strain or a field, and directions in which it slides are pinned. That can leave one cell's modulus a fifth too high. The moduli are Voigt's averages, an upper bound. Neighbours are counted within 1.32 times the cation's usual distance to its three nearest anions, and their means are over the cations. The mean bond length averages each kind of bond's median. The formation energy is from the elements' crystals and molecules, whose runs had their own cutoff and k-meshes, with no correction. The electrons' responses are plain r²SCAN's. The spectrum is of independent electrons on a finer mesh, with the empty bands raised by HSE06's shift. Tauc's line is fitted where α is 30,000 to 200,000 per cm, and no gap is given where it ends well below the cells' lowest transitions. The index is at 633 nm, from ε∞ in a finite field, with that spectrum's dispersion.", "check_against_measurements": {"summary": "Against measurements on dense films and bulk glasses of oxides and oxynitrides, this method's mean error, and its root-mean-square error in a change, were: density 1% low and 5% (45 cases); Young's modulus 18% low and 21% (29 cases); index 1% high and 3% (34 cases); dielectric constant κ 3% low and 37% (76 cases); Tauc gap 13% low and 23% (31 cases, and 1 with no value). Over amorphous materials of all sorts, they were 1% high and 2% for 50 bond lengths, and 1% high and 13% for 53 coordination numbers. No formation energy or thermal conductivity was compared.", "properties": {"density": {"bar": "met", "least_change_taken_as_resolved": "12%"}, "Young's modulus": {"bar": "missed, with an error in a change of 21% (23% among films), against a bar of 11% and 64% for predicting no change", "least_change_taken_as_resolved": "26%"}, "refractive index": {"bar": "missed, with an error in a change of 4.1% among films, against a bar of 3.5% and 19% for predicting no change", "least_change_taken_as_resolved": "7%"}, "dielectric constant κ": {"bar": "missed, with an error in a change of 37% (45% among films), against a bar of 15% and 90% for predicting no change", "least_change_taken_as_resolved": "57%"}, "Tauc gap": {"bar": "missed, with an error in a change of 23%, against a bar of 9% and 39% for predicting no change", "least_change_taken_as_resolved": "26%"}, "mean bond length": {"bar": "missed, with an error in a change of 2.7% among films, against a bar of 2% and 22% for predicting no change", "least_change_taken_as_resolved": "4%"}, "mean coordination number": {"bar": "missed, with an error in a change of 13% (15% among films), against a bar of 10% and 69% for predicting no change", "least_change_taken_as_resolved": "17%"}}}, "atoms_in_the_cell": {"Ga": 3, "Hf": 3, "O": 68, "Ta": 23}, "density_g_per_cm3": 7.218, "youngs_modulus_gpa": 98.177, "mean_coordination": 5.69, "mean_bond_length_angstrom": 1.982, "formation_energy_ev_per_atom": -3.003, "bulk_modulus_gpa": 61.358, "shear_modulus_gpa": 39.802, "failures": [], "structure_from_the_learned_potential": {"cubic_cell_side_angstrom": 11.266, "positions_angstrom": {"Ga": [[0.747, 1.432, 5.135], [4.777, 7.693, 4.502], [8.387, 2.631, 8.981]], "Hf": [[9.863, 3.508, 6.011], [1.667, 11.237, 1.332], [4.793, 0.211, 11.012]], "O": [[3.578, 3.581, 9.065], [2.234, 10.02, 8.786], [0.15, 5.083, 11.188], [8.318, 10.308, 5.888], [9.196, 9.608, 8.242], [4.863, 2.459, 0.167], [0.372, 8.152, 9.838], [2.214, 1.709, 4.088], [11.042, 0.209, 8.395], [10.45, 4.099, 2.026], [8.86, 8.613, 10.402], [6.414, 0.782, 1.094], [1.889, 5.623, 1.769], [10.285, 6.073, 3.53], [2.149, 9.365, 5.805], [8.311, 4.363, 5.154], [5.953, 9.095, 4.63], [2.68, 7.264, 10.903], [0.74, 2.706, 6.481], [4.102, 9.527, 10.857], [10.82, 5.326, 6.078], [2.669, 4.769, 6.478], [7.203, 0.23, 3.58], [0.733, 10.593, 10.829], [0.515, 1.627, 1.489], [1.136, 6.982, 5.148], [5.676, 6.107, 4.325], [2.747, 0.679, 10.832], [9.799, 6.036, 9.297], [0.942, 4.756, 8.293], [4.173, 7.571, 6.197], [1.367, 10.459, 3.212], [9.794, 0.312, 2.679], [0.809, 7.654, 2.53], [3.668, 0.271, 1.882], [6.509, 10.439, 10.158], [10.495, 7.6, 7.122], [6.653, 3.268, 8.926], [6.648, 7.533, 11.026], [4.342, 8.021, 8.866], [11.161, 11.208, 5.735], [7.958, 9.379, 1.757], [4.966, 1.086, 9.17], [4.345, 10.351, 7.131], [8.309, 7.023, 5.066], [8.379, 2.147, 1.757], [8.975, 11.251, 0.083], [2.502, 1.143, 7.938], [10.673, 2.461, 4.207], [4.518, 7.241, 1.353], [7.662, 6.649, 2.351], [4.721, 0.28, 4.753], [9.552, 3.678, 7.976], [3.186, 8.015, 3.521], [10.676, 8.759, 4.553], [2.089, 9.201, 1.077], [6.674, 4.09, 0.223], [8.445, 0.783, 8.679], [9.495, 3.121, 10.41], [7.025, 4.084, 2.865], [9.175, 1.629, 6.353], [4.902, 5.602, 10.214], [9.897, 6.982, 0.906], [6.347, 0.766, 6.609], [3.883, 2.517, 6.594], [4.958, 2.634, 2.846], [1.951, 7.409, 7.834], [0.897, 2.565, 9.404]], "Ta": [[11.183, 5.898, 1.815], [10.155, 7.056, 5.177], [1.305, 8.861, 4.208], [2.02, 9.046, 10.385], [8.156, 0.039, 1.878], [10.779, 4.286, 9.666], [8.281, 10.495, 9.81], [3.894, 1.264, 3.469], [5.234, 3.724, 10.039], [1.329, 6.007, 6.778], [4.779, 7.447, 10.634], [8.137, 7.725, 0.915], [4.63, 0.935, 7.36], [2.658, 7.346, 1.709], [3.329, 8.729, 7.317], [6.631, 10.729, 5.157], [10.281, 2.276, 2.366], [7.39, 5.587, 3.967], [9.709, 11.238, 6.917], [1.3, 0.687, 9.353], [2.308, 3.2, 7.66], [6.472, 2.838, 1.548], [10.067, 7.847, 8.951]]}}, "structure_relaxed_by_dft": {"cubic_cell_side_angstrom": 11.131, "positions_angstrom": {"Ga": [[0.801, 1.357, 5.096], [4.67, 7.49, 4.515], [8.331, 2.523, 8.751]], "Hf": [[9.842, 3.435, 5.884], [1.838, 10.84, 1.088], [4.683, 0.401, 10.91]], "O": [[3.453, 3.576, 9.007], [2.305, 10.026, 8.496], [0.124, 4.996, 11.104], [8.095, 10.152, 5.895], [9.065, 9.435, 8.18], [4.775, 2.512, 0.223], [0.309, 7.96, 9.791], [2.173, 1.835, 3.985], [10.871, 0.284, 8.273], [10.398, 3.913, 2.053], [8.698, 8.528, 10.366], [6.313, 0.843, 1.091], [1.859, 5.448, 1.785], [9.992, 5.937, 3.545], [2.318, 9.367, 5.668], [8.198, 4.211, 5.12], [5.766, 8.958, 4.576], [2.738, 6.955, 10.707], [0.769, 2.726, 6.351], [3.538, 9.832, 10.969], [10.778, 5.263, 6.006], [2.629, 4.917, 6.487], [6.933, 0.186, 3.592], [0.888, 10.373, 10.452], [0.54, 1.303, 1.393], [1.169, 7.014, 5.207], [5.552, 5.887, 4.414], [2.653, 1.003, 10.623], [9.551, 5.884, 9.262], [0.913, 4.842, 8.275], [4.164, 7.443, 6.282], [1.479, 10.261, 3.049], [9.609, 0.193, 2.752], [0.784, 7.438, 2.657], [3.696, 0.352, 1.849], [6.244, 10.318, 10.074], [10.506, 7.449, 7.14], [6.658, 3.258, 8.57], [6.617, 7.21, 10.875], [4.189, 8.261, 9.066], [11.108, 10.958, 5.648], [7.718, 9.271, 1.717], [4.965, 1.374, 9.05], [4.741, 10.269, 7.013], [8.165, 6.921, 5.256], [8.302, 2.092, 1.787], [8.753, 0.016, 0.09], [2.54, 1.212, 7.686], [10.587, 2.322, 4.137], [4.5, 7.074, 1.283], [7.49, 6.736, 2.532], [4.513, 0.41, 4.863], [9.529, 3.615, 7.845], [3.15, 7.844, 3.453], [10.504, 8.654, 4.512], [1.71, 8.724, 0.873], [6.675, 3.977, 0.016], [8.257, 0.684, 8.518], [9.371, 2.959, 10.273], [7.067, 4.193, 2.694], [9.136, 1.568, 6.272], [4.954, 5.428, 9.725], [9.731, 6.824, 0.972], [6.361, 1.075, 6.432], [3.928, 2.731, 6.487], [4.978, 2.713, 2.859], [2.046, 7.563, 7.986], [0.875, 2.604, 9.164]], "Ta": [[11.014, 5.698, 1.844], [10.014, 6.935, 5.179], [1.26, 8.749, 4.122], [2.128, 8.738, 9.972], [7.947, 0.014, 1.942], [10.624, 4.173, 9.573], [8.053, 10.334, 9.728], [3.853, 1.365, 3.428], [5.244, 3.498, 9.753], [1.314, 6.164, 6.889], [4.757, 7.076, 10.463], [7.997, 7.579, 0.972], [4.668, 1.153, 7.167], [2.595, 7.167, 1.646], [3.409, 8.875, 7.145], [6.399, 10.579, 5.222], [10.238, 2.044, 2.3], [7.312, 5.521, 4.048], [9.616, 11.026, 6.833], [1.377, 0.694, 9.15], [2.257, 3.304, 7.57], [6.453, 2.881, 1.502], [9.869, 7.695, 8.943]]}}, "run_times": ["melt and quench on the learned potential PET-MAD-S 1.6 (with VASP's single points, to correct its pressure), 6 runs (97 to 101 atoms): 8,850 to 13,060 s each on 4 vCPUs (AMD EPYC).", "r²SCAN+rVV10 relaxation in VASP, 6 runs (97 to 101 atoms): 904 to 2,424 s each on 16 vCPUs (AMD EPYC, Intel Xeon).", "r²SCAN response to a field in VASP, 4 runs (97 to 101 atoms): 1,133 to 2,930 s each on 16 vCPUs (AMD EPYC, Intel Xeon).", "r²SCAN+rVV10 force constants in VASP, 4 runs (97 to 101 atoms): 835 to 2,163 s each on 16 vCPUs (AMD EPYC, Intel Xeon).", "r²SCAN+rVV10 elastic constants in VASP, 6 runs (97 to 101 atoms): 1,617 to 3,131 s each on 16 vCPUs (AMD EPYC, Intel Xeon).", "HSE06 levels in VASP, 4 runs (97 to 101 atoms): 256 to 445 s each on 16 vCPUs (AMD EPYC, Intel Xeon).", "r²SCAN optical spectrum in VASP, 4 runs (97 to 101 atoms): 502 to 1,113 s each on 16 vCPUs (AMD EPYC, Intel Xeon).", "r²SCAN response to a field in VASP (again, by damped steps, as the Born charges had missed their sum rule) (101 atoms): 4,214 s on 16 vCPUs (AMD EPYC)."]}